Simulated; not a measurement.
{"material": "amorphous Cu₃₁Zr₂₇Zn₂₆Si₁₆", "nominal_atomic_percent": {"Cu": 31.0, "Si": 16.0, "Zn": 26.0, "Zr": 27.0}, "how_its_cells_were_made": "The learned potential PET-MAD-S 1.6 cooled 6 melts of about 100 atoms (starting temperature 1900 to 2200 K) at 21 to 24 K/ps, with its pressure corrected to DFT's, to 45% of their starting temperature, and then to 300 K in a few ps. VASP, in r²SCAN at one k-point, without spin, then relaxed each glass's atoms and volume at 0 K. So fast a quench leaves more disorder than a real glass has, and the composition may really crystallise or unmix.", "cell": "Number 3 of 6. One cell's values scatter about the glass's.", "atoms_in_the_cell": {"Cu": 30, "Si": 16, "Zn": 25, "Zr": 26}, "structure": {"method": "A learned potential's quench, relaxed in r²SCAN by VASP.", "cubic_cell_side_angstrom": 11.505, "positions_angstrom": {"Cu": [[8.24, 10.3, 3.47], [5.27, 5.65, 0.99], [0.73, 6.84, 6.89], [6.18, 0.38, 3.43], [5.63, 1.51, 1.23], [10.31, 5.47, 6.18], [1.27, 10.51, 8.73], [2.51, 8.15, 7.92], [9.06, 8.71, 1.28], [5.56, 2.23, 9.71], [5.99, 4.12, 2.88], [8.66, 9.08, 10.01], [0.43, 0.22, 1.71], [8.46, 1.51, 5.39], [3.43, 1.35, 9.14], [2.94, 9.29, 3.46], [2.87, 0.99, 1.64], [8.83, 4.05, 11.37], [2.04, 5.01, 10.24], [1.2, 1.44, 5.36], [1.74, 0.2, 10.88], [8.49, 5.14, 9.26], [4.33, 0.04, 11.12], [6.29, 8.58, 6.24], [1.31, 7.39, 11.25], [6.32, 11.38, 9.5], [0.21, 3.51, 6.82], [6.03, 4.66, 10.22], [8.87, 0.02, 9.85], [6.41, 8.59, 8.69]], "Si": [[10.83, 7.89, 5.49], [10.89, 7.26, 1.34], [6.83, 6.27, 6.14], [6.47, 6.32, 8.53], [5.17, 9.39, 10.45], [11.12, 0.45, 9.65], [1.6, 11.29, 3.64], [1.32, 2.27, 0.46], [2.13, 0.64, 7.31], [2.95, 5.92, 0.68], [10.08, 3.64, 2.42], [9.26, 3.43, 7.0], [5.36, 4.45, 5.13], [9.65, 11.08, 1.82], [6.99, 8.27, 2.16], [6.63, 3.72, 0.76]], "Zn": [[4.23, 2.34, 3.27], [6.81, 11.02, 5.66], [1.98, 7.34, 4.74], [7.55, 1.74, 11.0], [3.87, 8.78, 5.66], [2.61, 9.32, 10.37], [5.41, 1.16, 7.35], [11.08, 5.3, 8.85], [5.7, 9.53, 3.84], [1.92, 5.04, 7.91], [9.48, 2.7, 9.32], [2.0, 9.89, 1.26], [1.63, 4.91, 5.42], [4.48, 10.9, 2.1], [10.58, 0.36, 4.13], [7.82, 1.24, 7.9], [10.52, 2.81, 4.76], [1.73, 7.37, 2.25], [9.84, 6.76, 10.66], [0.33, 7.95, 9.05], [7.92, 10.19, 7.77], [9.55, 10.04, 5.71], [6.12, 2.16, 5.08], [3.95, 3.97, 8.93], [10.38, 9.91, 8.27]], "Zr": [[8.37, 5.78, 1.89], [1.14, 9.93, 6.02], [4.19, 10.24, 8.0], [5.5, 6.79, 3.85], [11.04, 9.73, 11.24], [11.17, 5.78, 3.65], [8.08, 1.88, 2.53], [4.41, 8.26, 1.23], [10.26, 1.78, 0.35], [4.1, 6.22, 6.72], [6.59, 3.83, 7.53], [0.29, 4.76, 0.63], [8.46, 7.58, 4.41], [10.7, 0.92, 7.08], [3.41, 2.94, 6.35], [11.25, 9.21, 3.2], [3.84, 0.1, 5.07], [1.28, 2.77, 3.1], [1.1, 2.64, 9.28], [7.04, 7.23, 11.06], [8.17, 4.44, 4.64], [4.11, 6.85, 9.84], [3.78, 3.28, 0.24], [9.06, 7.4, 7.73], [3.21, 5.07, 3.23], [7.13, 10.63, 0.63]]}}, "density": {"method": "The volume that VASP's r²SCAN gave after the learned potential's quench.", "known_error": "Against 31 measured amorphous metals it was 3% high on average, and its root-mean-square error in a change was 9%.", "g_per_cm3": 6.94}, "resistivity": {"method": "Calculated by the Kubo–Greenwood formula, in r²SCAN without spin, by our plane-wave PAW DFT code, at 500 eV on a shifted 3×3×3 mesh. The formula's delta function is broadened to a half-width of 0.1 eV at 1/e of its height. The conductivity is averaged over the axes. The structure is VASP's relaxed one, with no thermal motion, so the temperature enters only by the Fermi function. Spin–orbit coupling, localisation beyond the cell, and a real sample's impurities, voids and surfaces are left out.", "known_error": "It narrowly missed our bar on 93 measured amorphous metals with under 40% of Mn, Fe and Co. It was about 10% low on average, and the root-mean-square error of the logarithm was 26% (32% among films), against 53% for one constant. By a split made afterwards, the 71 that are based on transition metals give 21% against 28%, with 83% of clearly different pairs in the right order, where our bar is 85%. All ten that measure over 300 µΩ cm came out at 0.4 to 0.7 of that. Only one of the 93 held nitrogen, and none was a boride or phosphide of an early transition metal.", "at_300_k_microohm_cm": 198.0, "at_other_broadenings_microohm_cm": {"0.05 eV": 226.0, "0.2 eV": 189.0, "0.4 eV": 189.0}, "notes_on_the_results": {"cautions": ["Among the checked alloys that were calculated at 100 to 200 µΩ cm, one constant did as well as this method (22%), so a small difference from another such alloy may not be real."]}}, "density_of_states": {"method": "Our sums over the same levels, in r²SCAN without spin, by our plane-wave PAW DFT code, each broadened by exp(−x²/s²) with s = 0.15 eV, and counting both spins.", "known_error": "It wasn't checked against measurements. A measured Sommerfeld coefficient is larger than the bare one, by the electrons' coupling to vibrations and spins.", "at_the_fermi_level_per_ev_and_atom": 0.47}, "run_times": ["r²SCAN ground state and Kubo–Greenwood sums in our DFT code (97 atoms): 202 s on 16 vCPUs (AMD EPYC)."]}